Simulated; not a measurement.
{"step": "BH3* → BH2* + H*", "covered_by": "Cl*, 7 in the cell, or 7.0 a nm²", "face": "Rh(111)", "about": "Part of a network of reactions for the thermal atomic layer deposition of Rh on itself. The slab was cut from the crystal at rev-vdW-DF2's lattice (a = 3.811 Å), and is 6.6 Å thick, with its lowest 50% of atoms held. In rev-vdW-DF2's tests of this slab with Cl, CO and an adatom, a finer k-mesh than the energies' moved an energy of adsorption by up to 0.01 eV (0.6%), a wider cell (where the site was the same) by 0.04 eV (2.1%), and more held layers by 0.06 eV (3.0%), where the percentages are of those energies' mean size. The clean slab has no moment in rev-vdW-DF2, but r²SCAN+rVV10 has a magnetic state that is 3 meV an atom lower, which isn't used.", "method": "Plane-wave PAW DFT in our DFT code. rev-vdW-DF2 made the structures and vibrations, from starts that learned potentials proposed, and r²SCAN+rVV10, optB88-vdW and RPBE are single points on those structures. optB88-vdW is close kin to rev-vdW-DF2, so their agreement shows little. RPBE has no dispersion, so it binds large fragments too weakly, to the slab and to each other. A star marks what is adsorbed. Energies are electronic, with no zero-point energy unless they say so. PET-MAD ran with D3 dispersion. The slab is Rh64, with its lowest 32 atoms held, in a cell of 1.01 nm² by 22.5 Å, with a dipole correction. Its k-mesh is 2×2 shifted for structures and 3×3 shifted for energies, which are extrapolated from a Gaussian smearing of 0.2 eV. Each energy had a search for lower electronic states. rev-vdW-DF2's also tested for a magnet, and the other methods have spin only where it found one. In a bond or a structure the slab's atoms are marked (s) and the layer's (l), and z is from the slab's highest atom under the layer alone. Atoms count as bonded within 1.22 times the sum of their covalent radii plus 0.1 Å, and hollows of different stacking aren't told apart. Wavenumbers are with the slab held still, so by the reduced mass the stretch of a bond to one of its atoms is too low, by up to about half where that atom is much the lighter. The layer is held still too, so the stretch of a heavy atom's bond to one of its light atoms can be several times too low. The layer's copies are spectators, and whatever the equation names is added to them. Every structure has that same count, which stay whole on the slab but are arranged anew, and its energy is taken against the layer alone, as its own search arranged it, which needn't be the lowest way. What is added can squeeze the spectators into the rest of a small cell, which can cost more than on a wide face at this coverage. Only a metal atom that is added, bare or in a complex, may bond to spectators, and not if one of its ligands is their like. Any other bond to one counts as another species, and so as another step. Whether such a layer would form, or last at a process's temperature, isn't tested here. Each reactant and product is at its lowest found, in a cell of its own with the whole layer.", "the_layer_alone_in_rev-vdW-DF2": {"copies_by_their_bonds": {"Cl to 2 Rh": 5, "Cl to 3 Rh": 2}}, "search": "The learned potential PET-MAD began 18 scans and 40 guesses with the bonds half made, tried tops in 64 further arrangements of the spectators, and refined the lowest. DFT tried 3 of its lowest paths, and a lower one may exist. Moves between sites, of the spectators too, are taken to be faster than the step.", "known_errors": ["Against 15 barriers of small molecules on Ru, Rh, Ir and NiAl, derived from measurements (three are those of functionals that match molecular beams, one of them RPBE), the mean absolute error was 0.41 eV (46% of the mean size) in rev-vdW-DF2, 0.50 (55%) in r²SCAN+rVV10, 0.35 (39%) in optB88-vdW and 0.16 (18%) in RPBE. On average rev-vdW-DF2 put the 7 from the gas 0.56 eV (77%) too low, the 5 splittings on the surface 0.29 eV (31%) too low and the 3 recombinations 0.28 eV (22%) too high. In rev-vdW-DF2, 29 differences between them of over 0.2 eV (0.87 on average) were 58% off, and 86% had the right sign. So rev-vdW-DF2 missed our pass mark (0.2 eV and 25%, with differences under 50% off and 85% right in sign). RPBE met it. Trends between faces are barely tested. No measured case had a halogen, a precursor or a large ligand, or was on Mo or a silicide.", "That check is of clean faces. Among spectators only two values were checked, water's binding among O on Ru and CO's barrier to burning among O on Rh (with 0.44 of a layer, against the measured 0.5), and the mean absolute error was 0.18 eV (20% of the mean size) in rev-vdW-DF2, 0.33 (37%) in r²SCAN+rVV10, 0.18 (21%) in optB88-vdW and 0.27 (30%) in RPBE. These are too few for a pass.", "A lower arrangement may exist. A fragment that is no step's reactant has seldom had such a start.", "Of 161 random states and tops on covered faces, a search twice as long from another seed found one lower by over 0.1 eV for 29 (18%), by 1.12 eV at most, and only a higher one for 25. It found one for 1 of the 2 that had none.", "In 14 random cases with no spin in the narrower cells, VASP's r²SCAN+rVV10 gave the saddles' heights over their two ends within 0.008 eV of this program's on average (1.0% of their mean size), and 0.04 eV at worst."], "outcome": "The top is a saddle that was converged on DFT's forces, with a negative curvature along its mode. DFT relaxations from its two sides gave the structures before and after it. Those could stop at 0.05 eV/Å, so either may be a shelf and no true minimum.", "top_above_the_reactants_eV": {"covered": {"rev-vdW-DF2": 0.04, "r²SCAN+rVV10": 0.05, "optB88-vdW": 0.01, "RPBE": 0.02, "range": "0.04 eV, of values near zero (0.04 eV without RPBE)"}, "clean": {"rev-vdW-DF2": 0.1, "r²SCAN+rVV10": 0.12, "optB88-vdW": 0.07, "RPBE": 0.03}}, "top_above_the_free_molecule_eV": {"covered": {"rev-vdW-DF2": -1.43, "r²SCAN+rVV10": -1.58, "optB88-vdW": -1.26, "RPBE": -0.69, "range": "0.89 eV, 72% of their mean size (0.32 eV without RPBE)", "signs": "agree"}, "clean": {"rev-vdW-DF2": -2.59, "r²SCAN+rVV10": -2.93, "optB88-vdW": -2.37, "RPBE": -2.0}}, "top_above_the_products_eV": {"covered": {"rev-vdW-DF2": 0.36, "r²SCAN+rVV10": 0.44, "optB88-vdW": 0.29, "RPBE": 0.3, "range": "0.15 eV, 43% of their mean size (0.15 eV without RPBE)"}, "clean": {"rev-vdW-DF2": 0.22, "r²SCAN+rVV10": 0.23, "optB88-vdW": 0.2, "RPBE": 0.2}}, "reaction_energy_eV": {"covered": {"rev-vdW-DF2": -0.32, "r²SCAN+rVV10": -0.39, "optB88-vdW": -0.28, "RPBE": -0.28, "range": "0.11 eV, 35% of their mean size (0.11 eV without RPBE)", "signs": "agree"}, "clean": {"rev-vdW-DF2": -0.12, "r²SCAN+rVV10": -0.12, "optB88-vdW": -0.13, "RPBE": -0.17}}, "rise_of_the_top_from_the_clean_face_eV": {"rev-vdW-DF2": 1.17, "r²SCAN+rVV10": 1.35, "optB88-vdW": 1.11, "RPBE": 1.32, "range": "0.24 eV, 19% of their mean size (0.24 eV without RPBE)", "signs": "agree"}, "rates": {"about": "By transition-state theory, at kT/h over the highest in free energy of the top and the two sides, with no tunnelling, diffusion or count of equivalent paths. Where two fragments meet, a constant is per site, and is to be multiplied by both coverages. The adsorbate's atoms vibrate harmonically on a rigid slab, with imaginary modes and those under 50 cm⁻¹ raised to that, which understates the entropy of what is loosely bound. They leave out the layer's own vibrations and the entropy of its arrangements.", "°C": [200, 300, 400], "forward": "In every method its free energy only falls, so it's at the theory's ceiling of kT/h, about 1e13 per s.", "backward": {"rev-vdW-DF2_zero_point_change_to_the_top_eV": -0.04, "rev-vdW-DF2_prefactor_over_the_top_at_300_°C_per_s": "1.9e+13", "log10_rate_constant_per_s": {"rev-vdW-DF2": [9.3, 10.0, 10.6], "r²SCAN+rVV10": [8.5, 9.4, 10.0], "optB88-vdW": [9.7, 10.4, 10.8], "RPBE": [9.7, 10.4, 10.9], "range": [1.2, 1.0, 0.9], "range_without_RPBE": [1.2, 1.0, 0.8]}}, "from_the_gas": {"about": "Of an ideal gas that is trapped at every collision, and then either leaves or takes this step, on 15 sites a nm². It assumes a free way to where the path begins, which may be a ready hole in the layer, so the real chance may be orders of magnitude lower.", "collisions_per_site_and_s_at_10_Pa": [22000.0, 20000.0, 18000.0], "log10_chance_per_collision_if_the_way_in_is_free": {"rev-vdW-DF2": [0.0, 0.0, 0.0], "r²SCAN+rVV10": [0.0, 0.0, 0.0], "optB88-vdW": [0.0, 0.0, 0.0], "RPBE": [0.0, 0.0, 0.0], "range": [0.0, 0.0, 0.0], "range_without_RPBE": [0.0, 0.0, 0.0]}}}, "in_rev-vdW-DF2": {"apart": {"BH3*": "B to 3 Rh; H to 1 Rh (×2)", "BH2*": "B to 3 Rh; H to 1 Rh", "H*": "H to 3 Rh"}, "along_the_path": {"before": {"eV_against_the_top_on_the_structures_mesh": -0.05, "parting_B1–H2_Å": 1.45, "bonded": "B to 3 Rh; H to 1 Rh (×2)"}, "top": {"eV_against_the_top_on_the_structures_mesh": 0.0, "parting_B1–H2_Å": 2.02, "bonded": "B to 3 Rh; H to 1 Rh (×2)"}, "after": {"eV_against_the_top_on_the_structures_mesh": -0.11, "parting_B1–H2_Å": 3.0, "bonded": "B to 3 Rh; H to 3 Rh; H to 1 Rh"}}, "at_the_top": {"bonds_to_the_slab_Å": {"B1–Rh(s)": [2.1, 2.12, 2.18], "H2–Rh(s)": [1.57], "H3–Rh(s)": [1.64]}, "own_bonds_Å": {"B1–H3": 1.47, "B1–H4": 1.2}, "bader_charge_e": 0.21, "bader_charges_e": {"B1": 0.91, "H2": -0.02, "H3": -0.15, "H4": -0.53}, "work_function_eV": {"the_layer_alone": 5.65, "with_it": 5.95}, "wavenumbers_cm-1": "89i 271 309 332 425 524 687 745 988 1842 2020 2547", "to_the_nearest_spectators_Å": ["H3–Cl(l) 2.99", "B1–Cl(l) 3.09", "H2–Cl(l) 3.34"], "structure_Å": "B1 0.00 0.00 1.50; H2 1.71 -1.07 1.58; H3 0.02 1.46 1.63; H4 -0.11 -0.19 2.68; Rh(s) -1.44 -0.86 0.11; Rh(s) 1.28 -0.87 0.08; Rh(s) -0.11 1.50 0.00; Cl(l) 1.37 4.05 2.29; Cl(l) -2.26 -2.05 2.00; Cl(l) 3.86 1.46 1.97"}}, "doubts": ["The barrier to getting through the layer from the gas has no estimate here, and may be what limits this step."], "run_times": ["a search for a fragment's layers with the learned potential PET-MAD (80 atoms): 1,320 s on 16 vCPUs (AMD EPYC).", "anneals by molecular dynamics, and relaxations with a learned potential, and not DFT (71 atoms): 82 s on one shared H100.", "relaxations with a learned potential, and not DFT (71 atoms): 2 s on one shared H100.", "rev-vdW-DF2 relaxation of a slab in our DFT code, 4 runs (71 atoms): 32 to 49 s each on 16 vCPUs (AMD EPYC).", "rev-vdW-DF2 single point on a slab in our DFT code, with a search for lower electronic states, 3 runs (71 to 75 atoms): 17 to 495 s each on 16 vCPUs (AMD EPYC, Intel Xeon).", "a search for a fragment's poses with the learned potential PET-MAD (68 atoms): 117 s on 16 vCPUs (AMD EPYC).", "a search for a step's saddles with the learned potential PET-MAD, 2 runs (68 to 75 atoms): 432 to 536 s each on 16 vCPUs (AMD EPYC).", "a search for a fragment's poses among spectators with the learned potential PET-MAD (75 atoms): 383 s on 16 vCPUs (Intel Xeon).", "rev-vdW-DF2 search for a saddle and its ends in our DFT code, with the learned potential PET-MAD choosing the steps (75 atoms): 2,948 s on 16 vCPUs (Intel Xeon).", "r²SCAN+rVV10 single point on a slab in our DFT code, with a search for lower electronic states, 2 runs (71 to 75 atoms): 145 to 189 s each on 16 vCPUs (AMD EPYC).", "optB88-vdW single point on a slab in our DFT code, with a search for lower electronic states, 2 runs (71 to 75 atoms): 61 to 63 s each on 16 vCPUs (AMD EPYC).", "RPBE single point on a slab in our DFT code, with a search for lower electronic states, 2 runs (71 to 75 atoms): 42 to 85 s each on 16 vCPUs (AMD EPYC, Intel Xeon).", "rev-vdW-DF2 force constants of an adsorbate by finite differences in our DFT code (75 atoms): 506 s on 16 vCPUs (Intel Xeon)."]}